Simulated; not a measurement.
{"formula": "Zr6CBi", "space_group": "R-3", "property": "orbital make-up of the electronic states", "method": {"name": "r²SCAN, with Löwdin's projections of the states", "program": "our DFT code", "known_error": "In our tests on 61 crystals, our DFT code and VASP agreed within 0.05 eV on a centre and 1 point on a share nine times in ten, but another choice of orbitals often changes a share by 10 to 60% of itself, and typically moves a centre by 0.1 eV, or by 0.3 for an early metal's d and 0.7 for a metal's p."}, "notes": ["Our DFT code projects the states on free atoms' orbitals, made orthogonal by Löwdin's method, and our own script averages over energy, so counts and shares are approximate.", "A shell's centre is the mean energy of the middle 80% of its filled states, over all its element's atoms, and its marks are the means around their 10% and 90% points. Its count includes its share of the bonds, so a formally empty shell has one too.", "Energies are from the Fermi level, and states are counted down to −17 eV. A shell may have gaps between its marks, so its centre is a mean and needn't be a level. Weight in a distant band can pull a mark far out, and the centre too.", "Densities of states are of both spins, and are converged to about 5%, except beside narrow peaks and in dips. Those at the Fermi level are averaged over about 0.1 eV, so beside a steep edge they take in its tail.", "The rest of the states lies in shells that aren't named, such as most elements' outer s, or in no orbital, as between the atoms. Most metals' empty p shells aren't projected on, so their neighbours' counts and shares take in part of that weight.", "These states are calculated without spin–orbit coupling, which would split Bi 6p."], "structure": {"cell": {"a": 8.792, "c": 7.68}, "sites": [["Zr", "18f", 0.0801, 0.5076, 0.818], ["C", "3a", 0, 0, 0], ["Bi", "3b", 0, 0, 0.5]], "relaxed_in": "r²SCAN", "starting_structure": "a calculated one from the Alexandria database"}, "values": {"filled_shells": {"Zr 4d": {"electrons_per_atom": 3.0, "centre_eV": -1.72, "lower_mark_eV": -4.7, "upper_mark_eV": -0.4}, "C 2p": {"electrons_per_atom": 3.3, "centre_eV": -3.57, "lower_mark_eV": -4.7, "upper_mark_eV": -1.6}, "Bi 6s": {"electrons_per_atom": 1.6, "centre_eV": -11.79, "lower_mark_eV": -12.0, "upper_mark_eV": -10.4}, "Bi 6p": {"electrons_per_atom": 3.6, "centre_eV": -3.61, "lower_mark_eV": -4.8, "upper_mark_eV": -1.8}}, "states_at_the_fermi_level_per_eV_per_atom": 0.42, "mean_states_per_eV_per_atom_in_ranges_from_the_fermi_level": {"−1.5 to 0 eV": 0.92, "−0.3 to 0 eV": 0.6, "0 to 0.3 eV": 0.49, "0 to 1.5 eV": 0.8}, "shares_at_the_fermi_level_percent": {"Zr 4d": 89, "C 2p": 2, "Bi 6p": 1, "the rest": 8}, "states_at_the_fermi_level_per_eV_per_atom_of_its_element": {"Zr 4d": 0.49, "C 2p": 0.076, "Bi 6s": 0.006, "Bi 6p": 0.047}}, "ground_state": {"method": "r²SCAN", "program": "our DFT code", "energy_above_hull_meV_per_atom": 68, "magnetic_order": "none"}, "notes_on_the_results": {"notes": ["Within 1.5 eV of the Fermi level the density of states, per eV and atom and averaged over about 0.1 eV, is highest (1.19) at −0.75 eV. It stays above half of that from −2.18 to −0.18 eV, which reaches beyond those 1.5 eV. Within 1.5 eV of the Fermi level it is lowest (0.42) at the Fermi level."]}, "run_times": {"this_property": ["Our DFT code, r²SCAN single point with density of states (8 atoms, 7×7×7 k-mesh, 12×12×12 k-mesh for the density of states): 17 s on 16 vCPUs (AMD EPYC)."]}}